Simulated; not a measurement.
{"formula": "HfZr3Ru4", "space_group": "Pmmm", "property": "orbital make-up of the electronic states", "method": {"name": "r²SCAN, with Löwdin's projections of the states", "program": "our DFT code", "known_error": "In our tests on 61 crystals, our DFT code and VASP agreed within 0.05 eV on a centre and 1 point on a share nine times in ten, but another choice of orbitals often changes a share by 10 to 60% of itself, and typically moves a centre by 0.1 eV, or by 0.3 for an early metal's d and 0.7 for a metal's p."}, "notes": ["Our DFT code projects the states on free atoms' orbitals, made orthogonal by Löwdin's method, and our own script averages over energy, so counts and shares are approximate.", "A shell's centre is the mean energy of the middle 80% of its filled states, over all its element's atoms, and its marks are the means around their 10% and 90% points. Its count includes its share of the bonds, so a formally empty shell has one too.", "Energies are from the Fermi level, and states are counted down to −12 eV, or −17 for Hf 5d and Zr 4d. A shell may have gaps between its marks, so its centre is a mean and needn't be a level. Weight in a distant band can pull a mark far out, and the centre too.", "Densities of states are of both spins, and are converged to about 5%, except beside narrow peaks and in dips. Those at the Fermi level are averaged over about 0.1 eV, so beside a steep edge they take in its tail.", "The rest of the states lies in shells that aren't named, such as most elements' outer s, or in no orbital, as between the atoms. Most metals' empty p shells aren't projected on, so their neighbours' counts and shares take in part of that weight.", "These states are calculated without spin–orbit coupling, which would split Hf 5d."], "values": {"filled_shells": {"Hf 5d": {"electrons_per_atom": 2.8, "centre_eV": -3.02, "lower_mark_eV": -4.6, "upper_mark_eV": -1.2}, "Zr 4d": {"electrons_per_atom": 2.9, "centre_eV": -3.0, "lower_mark_eV": -4.5, "upper_mark_eV": -1.1}, "Ru 4d": {"electrons_per_atom": 7.4, "centre_eV": -2.84, "lower_mark_eV": -4.3, "upper_mark_eV": -1.5}}, "states_at_the_fermi_level_per_eV_per_atom": 0.22, "mean_states_per_eV_per_atom_in_ranges_from_the_fermi_level": {"−1.5 to 0 eV": 0.45, "−0.3 to 0 eV": 0.23, "0 to 0.3 eV": 0.26, "0 to 1.5 eV": 0.93}, "shares_at_the_fermi_level_percent": {"Zr 4d": 39, "Ru 4d": 32, "Hf 5d": 10, "the rest": 19}, "states_at_the_fermi_level_per_eV_per_atom_of_its_element": {"Hf 5d": 0.17, "Zr 4d": 0.23, "Ru 4d": 0.14}}, "structure": {"cell": {"a": 3.253, "b": 4.596, "c": 9.202}, "sites": [["Hf", "1a", 0, 0, 0], ["Zr", "1c", 0, 0, 0.5], ["Zr", "2r", 0, 0.5, 0.249], ["Ru", "1f", 0.5, 0.5, 0], ["Ru", "1h", 0.5, 0.5, 0.5], ["Ru", "2s", 0.5, 0, 0.2482]], "relaxed_in": "r²SCAN", "starting_structure": "a calculated one from the Alexandria database"}, "ground_state": {"method": "r²SCAN", "program": "our DFT code", "energy_above_hull_meV_per_atom": 1, "magnetic_order": "none"}, "notes_on_the_results": {"notes": ["Within 1.5 eV of the Fermi level the density of states, per eV and atom and averaged over about 0.1 eV, is highest (1.44) at the upper end of that range. Within 1.5 eV of the Fermi level it is lowest (0.22) at the Fermi level."]}, "run_times": {"this_property": ["Our DFT code, r²SCAN single point with density of states (8 atoms, 352 k-points, 1,960-point k-mesh for the density of states): 44 s on 16 vCPUs (Intel Xeon)."]}}